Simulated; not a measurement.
{"series": "Competing phases: rutile TiO₂ with 4 Mg for Ti and 8 M for Ti in 12 formula units, in the lowest arrangement found, stress-free", "what_changes": "M", "about": "These values are gathered from the members' own records, and the series may have further members that aren't given here. A pair of members is compared in the methods that have both. The methods disagree on it if two put it in opposite orders, each by more than any stated margin, and it's otherwise too close to tell if one is within that margin. Signs are counted likewise. A percentage is null where the mean size is within the margin. Agreement between methods doesn't show that they're right.", "quantities": [{"quantity": "the anatase phase's energy over the rutile one's, in meV per formula unit", "methods_and_checks": ["DFT in VASP at 0 K, in small ordered cells, from structures that the learned potential PET-MAD proposed. Each functional has its own relaxations, but for HSE06, which is on the r²SCAN+rVV10 structures. Of the checks against measurements that bear on such cells, r²SCAN+rVV10 passed none and missed 1, as the members' records say. A doped cell is one arrangement in one shape of cell, either of which can decide the sign of a change. Every method here puts undoped anatase, brookite and α-PbO₂-type TiO₂ below rutile, though all three are measured to lie above it."], "members": [{"member": "Sb", "note": "As the cell repeats, its added Sb and Mg atoms form an endless network of sites under 4.7 Å apart.", "r²SCAN+rVV10": 403.5, "PBEsol": 318.8, "LDA": 373.3, "HSE06": 311.1}, {"member": "Ta", "note": "As the cell repeats, its added Ta and Mg atoms form an endless network of sites under 4.7 Å apart.", "r²SCAN+rVV10": 117.2, "PBEsol": 56.5, "LDA": 94.2, "HSE06": 23.1}], "agreement": {"margin": 1.5, "all methods": {"on_each_member's_sign": {"agree": 2, "disagree": 0}, "on_each_pair's_order": {"agree": 1, "disagree": 0}}, "PBEsol against r²SCAN+rVV10": {"on_each_member's_sign": {"agree": 2, "disagree": 0}, "on_each_pair's_order": {"agree": 1, "disagree": 0}, "mean_difference": -72.7, "mean_absolute_difference_as_percent_of_the_mean_size": 27.9, "mean_absolute_difference_in_changes_between_members_as_percent_of_their_mean_size": 8.4}, "LDA against r²SCAN+rVV10": {"on_each_member's_sign": {"agree": 2, "disagree": 0}, "on_each_pair's_order": {"agree": 1, "disagree": 0}, "mean_difference": -26.6, "mean_absolute_difference_as_percent_of_the_mean_size": 10.2, "mean_absolute_difference_in_changes_between_members_as_percent_of_their_mean_size": 2.5}, "HSE06 against r²SCAN+rVV10": {"on_each_member's_sign": {"agree": 2, "disagree": 0}, "on_each_pair's_order": {"agree": 1, "disagree": 0}, "mean_difference": -93.2, "mean_absolute_difference_as_percent_of_the_mean_size": 35.8, "mean_absolute_difference_in_changes_between_members_as_percent_of_their_mean_size": 0.6}}}, {"quantity": "the α-PbO₂-type phase's energy over the rutile one's, in meV per formula unit", "methods_and_checks": ["DFT in VASP at 0 K, in small ordered cells, from structures that the learned potential PET-MAD proposed. Each functional has its own relaxations, but for HSE06, which is on the r²SCAN+rVV10 structures. Of the checks against measurements that bear on such cells, r²SCAN+rVV10 passed none and missed 1, as the members' records say. A doped cell is one arrangement in one shape of cell, either of which can decide the sign of a change. Every method here puts undoped anatase, brookite and α-PbO₂-type TiO₂ below rutile, though all three are measured to lie above it."], "members": [{"member": "Sb", "note": "As the cell repeats, its added Sb and Mg atoms form an endless network of sites under 4.7 Å apart.", "r²SCAN+rVV10": 177.5, "PBEsol": 158.3, "LDA": 166.1, "HSE06": 185.0}, {"member": "Ta", "note": "As the cell repeats, its added Ta and Mg atoms form an endless network of sites under 4.7 Å apart.", "r²SCAN+rVV10": 30.4, "PBEsol": 31.4, "LDA": 29.9, "HSE06": 38.0}], "agreement": {"margin": 1.5, "all methods": {"on_each_member's_sign": {"agree": 2, "disagree": 0}, "on_each_pair's_order": {"agree": 1, "disagree": 0}}, "PBEsol against r²SCAN+rVV10": {"on_each_member's_sign": {"agree": 2, "disagree": 0}, "on_each_pair's_order": {"agree": 1, "disagree": 0}, "mean_difference": -9.1, "mean_absolute_difference_as_percent_of_the_mean_size": 9.7, "mean_absolute_difference_in_changes_between_members_as_percent_of_their_mean_size": 13.7}, "LDA against r²SCAN+rVV10": {"on_each_member's_sign": {"agree": 2, "disagree": 0}, "on_each_pair's_order": {"agree": 1, "disagree": 0}, "mean_difference": -5.95, "mean_absolute_difference_as_percent_of_the_mean_size": 5.7, "mean_absolute_difference_in_changes_between_members_as_percent_of_their_mean_size": 7.4}, "HSE06 against r²SCAN+rVV10": {"on_each_member's_sign": {"agree": 2, "disagree": 0}, "on_each_pair's_order": {"agree": 1, "disagree": 0}, "mean_difference": 7.55, "mean_absolute_difference_as_percent_of_the_mean_size": 7.3, "mean_absolute_difference_in_changes_between_members_as_percent_of_their_mean_size": 0.1}}}]}